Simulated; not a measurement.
{"formula": "PI3", "space_group": "P-31m", "property": "effective masses", "method": {"name": "r²SCAN+rVV10 without spin–orbit coupling or phonons, as the bare bands' conductivity masses, averaged over each edge's carriers at 300 K", "program": "The DFT code and BoltzTraP2 26.3.1", "known_error": "In our tests against HSE06 with spin–orbit coupling, r²SCAN's mean masses were 8% off for the electrons of 12 semiconductors and 13% off for the holes of nine, which were mostly too light."}, "notes": ["A carrier's mass is the harmonic mean over directions.", "The distance to the next band is the least at one k-point, among the states within 0.1 eV of the edge.", "Spin–orbit coupling on its heavy atoms can change the masses markedly.", "Coordinates of k are in the reciprocal axes of the conventional cell.", "The remaining notes are on the crystal's structure and ground state.", "The gap of a halide in r²SCAN+rVV10 is typically 25 to 35% too narrow, by our tests.", "With spin–orbit coupling a gap in r²SCAN+rVV10 is usually too narrow, so it needn't be nearer the real one than the gap without."], "values": {"electron_mass_mₑ": 0.84, "electron_masses_by_direction_mₑ": {"in the ab plane": 0.75, "along c": 1.1}, "electron_density_of_states_mass_mₑ": 2.2, "effective_density_of_conduction_states_at_300_K_per_cm3": 8.4e+19, "conduction_bottom_at": "A", "distance_to_the_next_conduction_band_eV": 0.0, "hole_mass_mₑ": 1.1, "hole_masses_by_direction_mₑ": {"in the ab plane": 0.97, "along c": 1.6}, "hole_density_of_states_mass_mₑ": 3.8, "effective_density_of_valence_states_at_300_K_per_cm3": 1.8e+20, "valence_top_at": "near k = (0.16, 0, 0.5)", "distance_to_the_next_valence_band_eV": 0.03}, "structure": {"cell": {"a": 6.931, "c": 6.782}, "sites": [["P", "2c", "1/3", "2/3", 0], ["I", "6k", 0.3463, 0, 0.2379]], "relaxed_in": "r²SCAN+rVV10", "starting_structure": "a guess, made by putting other elements into another crystal's structure, and relaxing or resizing it with learned potentials"}, "ground_state": {"method": "r²SCAN+rVV10", "program": "dft", "energy_above_hull_meV_per_atom": 52, "magnetic_order": "none"}, "notes_on_the_results": {"notes": ["The remaining notes are on the crystal's structure and ground state.", "Another structure of this formula, one built by analogy with a form of AsI₃, in space group R-3, made of separate PI₃ molecules, lies 51 meV per atom below the crystal.", "Another structure of this formula, one from the Materials Project in space group P6_3, made of separate PI₃ molecules, lies 40 meV per atom below the crystal."]}, "run_times": {"this_property": ["r²SCAN+rVV10 single point with band energies, 2 runs (8 atoms, 4×4×4 k-mesh): 8 s (bands at 1 k-point) and 17 s (bands at 34 k-points) on 4 vCPUs (Intel Xeon).", "r²SCAN+rVV10 single point with band energies, 5 runs (8 atoms, 4×4×4 k-mesh): from 10 s (bands at 252 k-points) to 19 s (bands at 320 k-points) on 16 vCPUs (Intel Xeon), summing to 68 s.", "BoltzTraP2, band interpolation and Boltzmann transport (8 atoms, 7 bands, 594 irreducible k-points): 21 s on 4 vCPUs (Intel Xeon).", "Together these used 21 vCPU-minutes."]}}